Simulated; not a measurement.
{"material": "amorphous In₄₂Sn₂₇Ge₁₈Si₁₃ oxide", "nominal_atomic_percent": {"Ge": 6.45, "In": 15.05, "O": 64.16, "Si": 4.66, "Sn": 9.68}, "how_its_cells_were_made": "The learned potential PET-MAD-S 1.6 cooled 6 melts of about 101 atoms (starting temperature 3300 to 3700 K) at 73 to 82 K/ps, with its pressure corrected to DFT's, to 45% of their starting temperature, and then to 300 K in a few ps. VASP, in r²SCAN+rVV10 without spin, then relaxed each glass's atoms and volume at 0 K. Springs kept the hot anions from pairing. So fast a quench leaves more disorder than a real glass has, and the composition may really crystallise or unmix.", "cell": "Number 1 of 6. One cell's values scatter about the glass's.", "atoms_in_the_cell": {"Ge": 6, "In": 16, "O": 66, "Si": 5, "Sn": 10}, "structure": {"method": "A learned potential's quench, last relaxed in r²SCAN+rVV10 by our DFT code.", "cubic_cell_side_angstrom": 10.966, "positions_angstrom": {"Ge": [[9.35, 5.63, 4.78], [4.78, 4.17, 10.09], [10.44, 0.83, 5.6], [6.55, 1.53, 9.7], [8.53, 8.17, 6.74], [6.36, 6.11, 1.16]], "In": [[3.18, 1.42, 9.64], [10.54, 5.63, 7.93], [0.96, 6.24, 10.8], [7.25, 0.09, 4.33], [0.92, 3.68, 5.01], [6.54, 7.26, 3.92], [6.37, 3.9, 3.79], [9.9, 0.7, 8.72], [5.81, 9.49, 8.02], [6.49, 5.73, 6.9], [6.81, 9.81, 0.84], [4.25, 1.05, 2.92], [10.46, 3.85, 1.86], [8.4, 4.26, 10.06], [1.03, 6.23, 2.97], [9.46, 9.14, 3.17]], "O": [[0.9, 2.86, 0.38], [8.73, 4.53, 8.06], [10.07, 7.1, 3.84], [2.38, 0.01, 0.07], [10.65, 10.71, 7.02], [3.68, 3.08, 0.04], [2.28, 5.61, 4.52], [1.23, 1.78, 8.98], [5.18, 7.44, 6.87], [4.51, 3.18, 3.04], [2.92, 10.32, 3.27], [7.57, 9.62, 6.79], [5.15, 4.92, 0.83], [7.76, 1.42, 8.43], [10.26, 7.87, 6.99], [7.09, 2.01, 3.14], [6.38, 3.27, 10.07], [6.81, 1.66, 5.84], [10.48, 0.1, 10.95], [0.78, 1.59, 4.81], [9.97, 4.3, 3.81], [7.12, 5.6, 2.68], [7.5, 6.11, 10.79], [6.24, 3.83, 7.43], [1.62, 9.95, 8.54], [1.99, 7.14, 9.27], [10.65, 5.28, 5.97], [4.93, 5.74, 9.33], [0.79, 4.55, 9.33], [9.33, 10.89, 4.61], [4.95, 0.27, 7.29], [2.45, 5.61, 1.26], [8.08, 6.85, 5.57], [6.84, 9.01, 9.91], [9.94, 6.45, 9.73], [7.9, 4.39, 5.29], [7.56, 8.98, 4.04], [1.99, 8.08, 3.04], [8.53, 3.52, 1.02], [10.65, 5.86, 1.38], [1.9, 3.5, 6.79], [5.49, 5.63, 4.86], [3.89, 3.22, 8.6], [3.46, 8.18, 0.57], [3.8, 5.24, 6.93], [2.49, 7.68, 6.66], [5.11, 0.38, 4.67], [10.28, 1.74, 2.22], [8.14, 10.66, 2.26], [9.69, 2.09, 6.65], [0.92, 9.56, 5.03], [7.47, 0.83, 0.07], [2.51, 1.75, 2.11], [4.25, 2.57, 6.04], [5.1, 0.62, 9.87], [4.54, 7.99, 4.05], [0.37, 10.13, 2.54], [9.6, 9.39, 9.32], [6.02, 7.78, 1.68], [7.77, 7.19, 8.04], [4.12, 8.77, 8.97], [9.89, 2.63, 9.64], [0.65, 8.59, 0.08], [1.33, 3.92, 2.96], [9.08, 8.71, 0.75], [5.18, 10.38, 1.95]], "Si": [[5.22, 1.25, 6.07], [1.53, 9.55, 3.55], [3.46, 3.62, 7.06], [10.28, 9.45, 10.82], [0.51, 3.0, 9.75]], "Sn": [[3.71, 6.63, 5.31], [0.92, 0.88, 1.3], [2.99, 3.77, 1.83], [0.96, 9.05, 6.94], [8.38, 7.72, 9.88], [8.38, 1.61, 1.68], [3.7, 6.93, 8.27], [7.94, 2.99, 6.9], [3.98, 8.77, 2.31], [2.45, 9.11, 10.14]]}}, "density": {"method": "The volume that VASP's r²SCAN+rVV10 gave after the learned potential's quench.", "known_error": "It was 4% from the measured density (root mean square) in 45 oxide glasses and dense films.", "g_per_cm3": 5.86}, "thermal_conductivity": {"method": "Calculated by the harmonic theory of Allen and Feldman, in r²SCAN+rVV10 without spin, by our plane-wave PAW DFT code. That relaxed the cell's atoms again at its volume, to 0.003 eV/Å, and found its force constants by perturbation theory, at 500 eV and Γ. They were interpolated to 4×4×4 wavevectors, with the long-ranged forces of the Born charges. A mode's diffusivity sums its couplings to the others by the heat flux, and we gave that sum's delta function a Gaussian's standard deviation of 1.1 meV, which is four spacings of the lower half of the modes. The modes have Bose–Einstein statistics, and the structure is frozen at every temperature. Anharmonicity, the long free paths of sound waves, any electrons' heat and a film's interfaces are left out.", "known_error": "It usually reads low, and it failed its check on films. For about 55 bulk oxide glasses at room temperature, it gave a median 0.8 of the measured value, and 0.65 to 1.1 for eight in ten. About a quarter of those were measured as diffusivities, which we multiplied by our own heat capacities. For 19 oxide and nitride films the median was 0.8 too, but that range was 0.5 to 1.6, and it predicted the changes between one laboratory's films no better than assuming none. In–Zn and In–Ga–Zn oxides read 0.45 to 0.75, and no oxide of Hf or Zr could be checked. Other temperatures are nearly unchecked, and the cold values can be much lower still, as Si₃N₄'s was at 100 K.", "at_300_k_w_per_m_k": 0.716, "along_x_y_and_z_at_300_k_w_per_m_k": [0.694, 0.706, 0.749], "by_temperature_w_per_m_k": {"100 K": 0.422, "150 K": 0.545, "200 K": 0.625, "250 K": 0.679, "300 K": 0.716, "400 K": 0.762, "500 K": 0.787, "600 K": 0.802}}, "dielectric_response": {"method": "Perturbation theory in r²SCAN+rVV10 by our DFT code, on a shifted 2×2×2 mesh, with the ions' part from the harmonic modes at Γ. One soft mode can dominate that part in a cell.", "known_error": "These weren't themselves checked against measurements. In 356 oxide cells both constants were a median 2% above those of a method in VASP, whose static constant erred by about 25% against measured oxides. That one was 1.6 to 1.8 times too high for five of nine films with much La or Zr, and only 0.4 to 0.6 of the four highest measured constants, those of Nb₂O₅, SrTa₂O₆, LaLuO₃ and a bismuth borate.", "electronic_dielectric_constant": 3.89, "static_dielectric_constant": 14.8, "mean_born_charges_e": {"Ge": 3.51, "In": 3.34, "O": -1.99, "Si": 3.27, "Sn": 4.05}}, "run_times": ["r²SCAN+rVV10 relaxation, perturbation theory with a field and Allen–Feldman sums in our DFT code (103 atoms): 717 s on 16 vCPUs (AMD EPYC)."]}